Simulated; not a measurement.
{"material": "amorphous Al₀.₆Si₀.₄O₁.₇ on InAlAs₂", "family": "amorphous insulators on silicon, germanium and other cubic channels", "design": {"channel": "InAlAs2", "host": "Al", "guest": "Si", "share": 0.4, "nitrogen": 0}, "what": "one periodic stack of amorphous Al₀.₆Si₀.₄O₁.₇ and InAlAs₂(001), with two interfaces", "formula": "Al60In24As40O114Si24", "method": "A stack is periodic, with two abrupt interfaces on InAlAs₂(001), and has no native oxide, interlayer, hydrogen or fixed charge. Both of the channel's faces end in Al and In. The insulator has just enough extra anions to take the electrons of the faces' cut bonds. The channel is an unstrained, ordered cell of eight atoms, and not a random alloy. The insulator was melted and quenched between the faces by the learned potential PET-MAD, with every mass set to 25 u, under restraints that keep the channel whole, its back bonds free of anions, the anions apart and the film unpolarised. Then r²SCAN relaxed it for up to about eight steps at one k-point, with the channel's inner planes held, and lined up the two sides by the potentials at their atoms. The insulator's edges are medians over 6 cells of the glass alone, which PET-MAD quenched and r²SCAN relaxed. They are from PBE0 with 1/ε∞ of exact exchange, in one snapshot of PET-MAD's zero-point and 300 K vibrations. The channel's edges are HSE06's at r²SCAN's lattice, with the valence edge raised as spin–orbit coupling raises r²SCAN's. The code is our DFT code, but for the channel's lattice and spin–orbit shift and the glass's ε∞, which are VASP's.", "check_against_measurements": {"summary": "This method failed its check, against internal photoemission from one group on 12 channels and photoemission from seven groups on silicon. Between channels, a change in the insulator's conduction edge over the channel's valence edge was 0.68 eV off (root mean square), where 0.5 was allowed and predicting no change gives 0.70. A change of insulator was 0.69 eV off for electrons, against 0.64, and 0.87 for holes, against 0.92. Without silica, both were about twice as far off as predicting no change. Against internal photoemission, the conduction edges of insulators other than silica lay 0.5 eV too low on silicon, on average, and 0.5 eV too high on germanium. Barriers for holes were 0.7 eV too high on average, and Al₂O₃'s and HfO₂'s on silicon 0.9 to 2.3 eV too high. Nine of the alloy channels weren't compared, SiGe among them. The channel's gap, which the barrier for electrons subtracts, is unchecked, as are the density, the permittivity and the bonds.", "properties": {}}, "caveats": ["The potential feels no long-range field, and it sets where the ions near the interface end up, and so the interface's dipole. Melting eight pairs again in r²SCAN moved their mean barriers by up to 0.7 eV, and the standard errors leave that out.", "A stack has a gap if r²SCAN gives it over 0.3 eV at its one k-point. The others are averaged in, and the mean is unsound if they are the majority.", "By our own rule, a cell is partly crystallised if its cations' strongest Bragg peak is over half a perfect crystal's. Glassy ones have 0.15 to 0.4 of it, and some lie between.", "The hybrid's gaps of these glasses can miss those of real films by about 2 eV either way. Silica's is 9.9 eV against a measured 8.9 (Afanas'ev and Stesmans, 2000)."], "against_photoemission": "This very pair wasn't compared. In the check's Al₂O₃ on InAlAs₂, the insulator's conduction edge over the channel's valence edge is 0.50 eV below one group's measured value, and the barrier for holes is 1.56 eV above what follows from that group's gap of the insulator. This design may miss by another amount.", "this_stack": {"electron_barrier_ev": 3.516, "hole_barrier_ev": 3.262, "r2scan_gap_at_one_k_point_ev": 1.558}, "mean_of_all_stacks": {"electron_barrier_ev": 2.585, "hole_barrier_ev": 4.193, "percent_with_a_gap": 100.0}, "partly_crystallised": false, "strongest_bragg_peak_of_the_cations": 0.188, "mean_atom_of_the_channel_faces": {"bonds_to_insulator_anions": 2.188, "bonds_to_insulator_cations": 0.438, "bonds_along_the_face": 0.0, "share_with_under_four_bonds": 0.062}, "largest_force_left_ev_angstrom": 0.097, "quench_ps": 13.8, "structure_from_learned_potential": {"lattice_angstrom": [[11.771, 0.0, 0.0], [0.0, 11.771, 0.0], [0.0, 0.0, 33.769]], "sites_fractional": [["Al", 0.9976, 0.9724, 0.4389], ["In", 0.2875, 0.2824, 0.4355], ["Al", 0.9863, 0.5153, 0.4247], ["In", 0.2513, 0.743, 0.4277], ["Al", 0.4896, 0.9331, 0.4458], ["In", 0.7881, 0.2738, 0.4382], ["Al", 0.51, 0.4859, 0.4492], ["In", 0.7767, 0.767, 0.4229], ["As", 0.1217, 0.3766, 0.3934], ["As", 0.399, 0.1148, 0.4007], ["As", 0.1166, 0.8747, 0.3891], ["As", 0.3992, 0.6099, 0.3957], ["As", 0.6185, 0.3699, 0.3981], ["As", 0.9054, 0.1266, 0.3959], ["As", 0.6109, 0.8738, 0.39], ["As", 0.8776, 0.624, 0.3787], ["Al", 0.0078, 0.2497, 0.3494], ["In", 0.257, 0.0097, 0.3504], ["Al", 0.0049, 0.7539, 0.3452], ["In", 0.2544, 0.5018, 0.3489], ["Al", 0.5025, 0.2445, 0.3524], ["In", 0.7566, 0.0111, 0.3508], ["Al", 0.4979, 0.7434, 0.3489], ["In", 0.7343, 0.4876, 0.3466], ["As", 0.1142, 0.125, 0.305], ["As", 0.3858, 0.375, 0.305], ["As", 0.1142, 0.625, 0.305], ["As", 0.3858, 0.875, 0.305], ["As", 0.6142, 0.125, 0.305], ["As", 0.8858, 0.375, 0.305], ["As", 0.6142, 0.625, 0.305], ["As", 0.8858, 0.875, 0.305], ["Al", 0.0, 0.0, 0.2614], ["In", 0.25, 0.25, 0.2614], ["Al", 0.0, 0.5, 0.2614], ["In", 0.25, 0.75, 0.2614], ["Al", 0.5, 0.0, 0.2614], ["In", 0.75, 0.25, 0.2614], ["Al", 0.5, 0.5, 0.2614], ["In", 0.75, 0.75, 0.2614], ["As", 0.1142, 0.375, 0.2179], ["As", 0.3858, 0.125, 0.2179], ["As", 0.1142, 0.875, 0.2179], ["As", 0.3858, 0.625, 0.2179], ["As", 0.6142, 0.375, 0.2179], ["As", 0.8858, 0.125, 0.2179], ["As", 0.6142, 0.875, 0.2179], ["As", 0.8858, 0.625, 0.2179], ["Al", 0.0, 0.25, 0.1743], ["In", 0.25, 0.0, 0.1743], ["Al", 0.0, 0.75, 0.1743], ["In", 0.25, 0.5, 0.1743], ["Al", 0.5, 0.25, 0.1743], ["In", 0.75, 0.0, 0.1743], ["Al", 0.5, 0.75, 0.1743], ["In", 0.75, 0.5, 0.1743], ["As", 0.1142, 0.125, 0.1307], ["As", 0.3858, 0.375, 0.1307], ["As", 0.1142, 0.625, 0.1307], ["As", 0.3858, 0.875, 0.1307], ["As", 0.6142, 0.125, 0.1307], ["As", 0.8858, 0.375, 0.1307], ["As", 0.6142, 0.625, 0.1307], ["As", 0.8858, 0.875, 0.1307], ["Al", 0.0036, 0.9963, 0.0915], ["In", 0.2558, 0.2486, 0.0869], ["Al", 0.9954, 0.5072, 0.0896], ["In", 0.2609, 0.7367, 0.0876], ["Al", 0.508, 0.0004, 0.0866], ["In", 0.7417, 0.2522, 0.0865], ["Al", 0.509, 0.4988, 0.0851], ["In", 0.7459, 0.7467, 0.0862], ["As", 0.1179, 0.3882, 0.0502], ["As", 0.4091, 0.1366, 0.0443], ["As", 0.1254, 0.8772, 0.0518], ["As", 0.3859, 0.6114, 0.0363], ["As", 0.6198, 0.3785, 0.0385], ["As", 0.8866, 0.1124, 0.0487], ["As", 0.6217, 0.8778, 0.0388], ["As", 0.8822, 0.6197, 0.0437], ["Al", 0.0207, 0.238, 0.0153], ["In", 0.2515, 0.0171, 0.0131], ["Al", 0.0235, 0.7436, 0.0106], ["In", 0.2388, 0.4808, 0.9928], ["Al", 0.4682, 0.2858, 0.991], ["In", 0.8164, 0.9566, 0.9998], ["Al", 0.4525, 0.7909, 0.0078], ["In", 0.8089, 0.4478, 0.9956], ["O", 0.9286, 0.8441, 0.5982], ["O", 0.9377, 0.3087, 0.9781], ["O", 0.0577, 0.6305, 0.4436], ["O", 0.0182, 0.1317, 0.7756], ["Si", 0.4871, 0.1455, 0.8097], ["O", 0.3383, 0.8401, 0.7642], ["O", 0.6412, 0.2439, 0.5779], ["O", 0.2619, 0.3823, 0.8583], ["Si", 0.4875, 0.6524, 0.6567], ["Al", 0.0854, 0.6602, 0.4926], ["Al", 0.6161, 0.8983, 0.5343], ["O", 0.7875, 0.0971, 0.8722], ["Si", 0.032, 0.9984, 0.7678], ["O", 0.8155, 0.2988, 0.8209], ["Al", 0.2207, 0.2073, 0.9573], ["O", 0.2576, 0.2683, 0.6396], ["O", 0.5568, 0.8626, 0.7623], ["Si", 0.8438, 0.3913, 0.6408], ["O", 0.5922, 0.7365, 0.528], ["Al", 0.2634, 0.3416, 0.5971], ["Al", 0.0296, 0.8425, 0.9266], ["O", 0.1852, 0.2348, 0.7304], ["Al", 0.8476, 0.9547, 0.5734], ["Si", 0.6337, 0.8372, 0.6777], ["O", 0.5778, 0.7132, 0.687], ["Al", 0.2173, 0.7276, 0.6507], ["Al", 0.1987, 0.7361, 0.8859], ["O", 0.9376, 0.6216, 0.7289], ["O", 0.0641, 0.5273, 0.8621], ["O", 0.5199, 0.324, 0.6406], ["O", 0.7851, 0.4604, 0.7545], ["Al", 0.4016, 0.2987, 0.513], ["Si", 0.4841, 0.9531, 0.619], ["O", 0.7182, 0.4793, 0.9382], ["O", 0.2636, 0.2469, 0.4979], ["Al", 0.0476, 0.7749, 0.5734], ["Al", 0.6139, 0.1167, 0.4989], ["Al", 0.0904, 0.4884, 0.5641], ["O", 0.8533, 0.2538, 0.6447], ["Al", 0.2125, 0.8522, 0.7408], ["O", 0.1098, 0.2595, 0.9287], ["O", 0.5013, 0.4839, 0.9218], ["Si", 0.6033, 0.3931, 0.922], ["O", 0.7569, 0.691, 0.7705], ["Si", 0.4881, 0.3911, 0.679], ["Al", 0.8489, 0.7674, 0.6341], ["O", 0.9728, 0.4484, 0.6384], ["O", 0.4296, 0.9043, 0.9036], ["Al", 0.4972, 0.7217, 0.5701], ["O", 0.9904, 0.1933, 0.7015], ["O", 0.1456, 0.9806, 0.7431], ["O", 0.2823, 0.0704, 0.9508], ["O", 0.5719, 0.2992, 0.956], ["O", 0.764, 0.8679, 0.5408], ["O", 0.9097, 0.5302, 0.8021], ["O", 0.6591, 0.3281, 0.8858], ["O", 0.9678, 0.8414, 0.9755], ["Si", 0.858, 0.9226, 0.7027], ["O", 0.187, 0.8657, 0.9179], ["Si", 0.4443, 0.8964, 0.7867], ["Al", 0.6981, 0.0043, 0.8415], ["Si", 0.0704, 0.7922, 0.8097], ["O", 0.8924, 0.2952, 0.9003], ["Al", 0.6984, 0.8312, 0.7701], ["Si", 0.6789, 0.6407, 0.5078], ["O", 0.1577, 0.4302, 0.6865], ["O", 0.1615, 0.4852, 0.9358], ["O", 0.1211, 0.1232, 0.5429], ["Si", 0.9538, 0.5868, 0.8442], ["O", 0.3646, 0.3896, 0.784], ["O", 0.5336, 0.8697, 0.5816], ["Al", 0.8831, 0.3782, 0.7878], ["O", 0.924, 0.8106, 0.6809], ["O", 0.8864, 0.8837, 0.455], ["Si", 0.8052, 0.5782, 0.9196], ["Al", 0.2596, 0.8965, 0.5791], ["O", 0.7739, 0.2349, 0.7173], ["O", 0.755, 0.9616, 0.9434], ["O", 0.1183, 0.9115, 0.5562], ["Al", 0.3182, 0.9332, 0.934], ["O", 0.4063, 0.3999, 0.4715], ["O", 0.9092, 0.8942, 0.8993], ["O", 0.7376, 0.1718, 0.4813], ["O", 0.467, 0.8399, 0.8306], ["O", 0.7839, 0.4401, 0.6008], ["O", 0.9688, 0.7169, 0.8295], ["O", 0.3911, 0.8338, 0.4607], ["O", 0.9325, 0.9857, 0.5314], ["Si", 0.3764, 0.3719, 0.8314], ["Al", 0.5346, 0.3403, 0.5895], ["O", 0.8434, 0.0411, 0.6793], ["Si", 0.5118, 0.8313, 0.875], ["Si", 0.0543, 0.2298, 0.7429], ["O", 0.5644, 0.476, 0.5752], ["O", 0.8038, 0.6403, 0.6135], ["Al", 0.4528, 0.3248, 0.7512], ["O", 0.0989, 0.5202, 0.5114], ["Al", 0.0383, 0.7159, 0.709], ["Si", 0.6554, 0.113, 0.5872], ["O", 0.9133, 0.5473, 0.9487], ["O", 0.5927, 0.1003, 0.8353], ["O", 0.7261, 0.8417, 0.643], ["Al", 0.3343, 0.7962, 0.5092], ["O", 0.9475, 0.4357, 0.5513], ["O", 0.1405, 0.1634, 0.0004], ["Al", 0.7604, 0.8399, 0.9108], ["O", 0.5582, 0.6579, 0.6134], ["O", 0.3253, 0.3109, 0.9758], ["Si", 0.0988, 0.4932, 0.6512], ["O", 0.9921, 0.753, 0.5202], ["O", 0.9469, 0.1113, 0.9411], ["O", 0.526, 0.9107, 0.663], ["O", 0.9239, 0.9411, 0.7433], ["O", 0.9022, 0.4342, 0.4584], ["Al", 0.7795, 0.2577, 0.8673], ["O", 0.7487, 0.5846, 0.5448], ["O", 0.7526, 0.9189, 0.8058], ["O", 0.2129, 0.7324, 0.4885], ["O", 0.088, 0.0004, 0.4782], ["O", 0.5159, 0.701, 0.8888], ["Al", 0.1948, 0.4868, 0.8832], ["O", 0.0002, 0.3438, 0.7608], ["O", 0.3636, 0.705, 0.6507], ["O", 0.1598, 0.3385, 0.558], ["O", 0.5481, 0.0733, 0.6146], ["O", 0.3574, 0.8714, 0.9817], ["O", 0.0994, 0.7581, 0.7627], ["O", 0.7679, 0.4427, 0.6756], ["Si", 0.8622, 0.1798, 0.6862], ["Al", 0.2363, 0.3041, 0.6889], ["Si", 0.0683, 0.0061, 0.5253], ["O", 0.4967, 0.1999, 0.4991], ["O", 0.18, 0.7799, 0.6037], ["O", 0.4186, 0.2382, 0.8376], ["O", 0.76, 0.7043, 0.9288], ["Al", 0.6747, 0.5526, 0.595], ["O", 0.017, 0.6214, 0.5797], ["Al", 0.7222, 0.3729, 0.7174], ["O", 0.1782, 0.4797, 0.6092], ["Si", 0.1439, 0.2444, 0.5224], ["O", 0.1719, 0.7929, 0.695], ["O", 0.1078, 0.6395, 0.9894], ["Al", 0.8571, 0.0347, 0.9116], ["O", 0.5804, 0.9632, 0.4847], ["O", 0.3807, 0.336, 0.7037], ["O", 0.0337, 0.9252, 0.809], ["O", 0.1789, 0.7747, 0.8377], ["O", 0.6062, 0.5597, 0.4787], ["O", 0.7262, 0.874, 0.7154], ["Al", 0.4446, 0.5716, 0.884], ["O", 0.6303, 0.0476, 0.5452], ["O", 0.7738, 0.7145, 0.4831], ["O", 0.8449, 0.572, 0.8741], ["O", 0.0421, 0.2818, 0.4944], ["O", 0.5719, 0.3831, 0.7187], ["Si", 0.8427, 0.5902, 0.7608], ["O", 0.3718, 0.7012, 0.5471], ["O", 0.0627, 0.702, 0.911], ["O", 0.6487, 0.8836, 0.878], ["O", 0.2891, 0.614, 0.8886], ["Si", 0.9737, 0.2473, 0.9334], ["Al", 0.8775, 0.55, 0.5767], ["Al", 0.0561, 0.5869, 0.9442], ["O", 0.3909, 0.3251, 0.5661], ["O", 0.47, 0.5235, 0.67], ["Al", 0.9828, 0.4144, 0.5016], ["O", 0.4565, 0.4767, 0.8456], ["O", 0.3483, 0.9472, 0.6168], ["O", 0.7772, 0.0591, 0.5989], ["O", 0.0955, 0.6298, 0.6629], ["Al", 0.8687, 0.8307, 0.5043], ["O", 0.4182, 0.0306, 0.7954], ["O", 0.3295, 0.9209, 0.535], ["O", 0.5233, 0.2109, 0.7697]]}, "structure_after_r2scan": {"lattice_angstrom": [[11.771, 0.0, 0.0], [0.0, 11.771, 0.0], [0.0, 0.0, 33.769]], "sites_fractional": [["Al", 0.9899, 0.9794, 0.437], ["In", 0.28, 0.2894, 0.4354], ["Al", 0.9847, 0.5254, 0.4238], ["In", 0.2388, 0.7439, 0.4272], ["Al", 0.4773, 0.951, 0.4428], ["In", 0.7826, 0.2831, 0.4377], ["Al", 0.4964, 0.4984, 0.4483], ["In", 0.7676, 0.7736, 0.4227], ["As", 0.1156, 0.3804, 0.3931], ["As", 0.3926, 0.1235, 0.4], ["As", 0.1103, 0.879, 0.3881], ["As", 0.3925, 0.6178, 0.3952], ["As", 0.6109, 0.3768, 0.3988], ["As", 0.8985, 0.1345, 0.3955], ["As", 0.6042, 0.8798, 0.3896], ["As", 0.8711, 0.6316, 0.3788], ["Al", 0.0063, 0.251, 0.3488], ["In", 0.2556, 0.0092, 0.3504], ["Al", 0.0035, 0.7539, 0.345], ["In", 0.2533, 0.5018, 0.349], ["Al", 0.5026, 0.2476, 0.3521], ["In", 0.7552, 0.011, 0.3507], ["Al", 0.4975, 0.7453, 0.3485], ["In", 0.7336, 0.4876, 0.3472], ["As", 0.1142, 0.125, 0.305], ["As", 0.3858, 0.375, 0.305], ["As", 0.1142, 0.625, 0.305], ["As", 0.3858, 0.875, 0.305], ["As", 0.6142, 0.125, 0.305], ["As", 0.8858, 0.375, 0.305], ["As", 0.6142, 0.625, 0.305], ["As", 0.8858, 0.875, 0.305], ["Al", 0.0, 0.0, 0.2614], ["In", 0.25, 0.25, 0.2614], ["Al", 0.0, 0.5, 0.2614], ["In", 0.25, 0.75, 0.2614], ["Al", 0.5, 0.0, 0.2614], ["In", 0.75, 0.25, 0.2614], ["Al", 0.5, 0.5, 0.2614], ["In", 0.75, 0.75, 0.2614], ["As", 0.1142, 0.375, 0.2179], ["As", 0.3858, 0.125, 0.2179], ["As", 0.1142, 0.875, 0.2179], ["As", 0.3858, 0.625, 0.2179], ["As", 0.6142, 0.375, 0.2179], ["As", 0.8858, 0.125, 0.2179], ["As", 0.6142, 0.875, 0.2179], ["As", 0.8858, 0.625, 0.2179], ["Al", 0.0, 0.25, 0.1743], ["In", 0.25, 0.0, 0.1743], ["Al", 0.0, 0.75, 0.1743], ["In", 0.25, 0.5, 0.1743], ["Al", 0.5, 0.25, 0.1743], ["In", 0.75, 0.0, 0.1743], ["Al", 0.5, 0.75, 0.1743], ["In", 0.75, 0.5, 0.1743], ["As", 0.1142, 0.125, 0.1307], ["As", 0.3858, 0.375, 0.1307], ["As", 0.1142, 0.625, 0.1307], ["As", 0.3858, 0.875, 0.1307], ["As", 0.6142, 0.125, 0.1307], ["As", 0.8858, 0.375, 0.1307], ["As", 0.6142, 0.625, 0.1307], ["As", 0.8858, 0.875, 0.1307], ["Al", 0.0006, 0.9981, 0.0905], ["In", 0.2534, 0.2507, 0.0866], ["Al", 0.9938, 0.5088, 0.0885], ["In", 0.2579, 0.7391, 0.0872], ["Al", 0.5062, 0.0024, 0.0855], ["In", 0.7391, 0.2548, 0.0864], ["Al", 0.5061, 0.5012, 0.0842], ["In", 0.742, 0.7501, 0.0859], ["As", 0.1145, 0.3883, 0.0487], ["As", 0.4037, 0.1384, 0.0427], ["As", 0.1203, 0.8773, 0.0503], ["As", 0.3793, 0.613, 0.0349], ["As", 0.6133, 0.3769, 0.0377], ["As", 0.8796, 0.1124, 0.048], ["As", 0.6162, 0.8795, 0.0373], ["As", 0.876, 0.6208, 0.0433], ["Al", 0.0117, 0.2393, 0.0143], ["In", 0.2434, 0.0196, 0.0116], ["Al", 0.0141, 0.7461, 0.0091], ["In", 0.2273, 0.4844, 0.9899], ["Al", 0.4538, 0.2847, 0.9889], ["In", 0.8081, 0.9611, 0.9971], ["Al", 0.4439, 0.7938, 0.0062], ["In", 0.7988, 0.4498, 0.9943], ["O", 0.9082, 0.8601, 0.5962], ["O", 0.9272, 0.3102, 0.9773], ["O", 0.063, 0.6376, 0.4425], ["O", 0.999, 0.143, 0.7742], ["Si", 0.4633, 0.1449, 0.8059], ["O", 0.3206, 0.8361, 0.7627], ["O", 0.6206, 0.2651, 0.5756], ["O", 0.2436, 0.3836, 0.8561], ["Si", 0.4659, 0.6707, 0.6568], ["Al", 0.0759, 0.6742, 0.4924], ["Al", 0.6, 0.9194, 0.5328], ["O", 0.7678, 0.1024, 0.8702], ["Si", 0.0147, 0.0091, 0.7679], ["O", 0.7999, 0.3075, 0.8199], ["Al", 0.2072, 0.2076, 0.9554], ["O", 0.2354, 0.2781, 0.6377], ["O", 0.5378, 0.8737, 0.7597], ["Si", 0.8193, 0.4078, 0.6398], ["O", 0.5663, 0.7545, 0.5271], ["Al", 0.2411, 0.3541, 0.596], ["Al", 0.0149, 0.8463, 0.9247], ["O", 0.1647, 0.2436, 0.7282], ["Al", 0.833, 0.9731, 0.5708], ["Si", 0.615, 0.8558, 0.6769], ["O", 0.5594, 0.7313, 0.6858], ["Al", 0.1952, 0.7435, 0.6514], ["Al", 0.1825, 0.7405, 0.8837], ["O", 0.915, 0.6323, 0.7268], ["O", 0.0486, 0.5332, 0.8583], ["O", 0.5015, 0.3462, 0.6393], ["O", 0.7644, 0.4697, 0.7532], ["Al", 0.3828, 0.3144, 0.5125], ["Si", 0.4707, 0.9749, 0.6183], ["O", 0.7018, 0.4841, 0.9368], ["O", 0.2454, 0.261, 0.4973], ["Al", 0.0303, 0.7883, 0.5738], ["Al", 0.5948, 0.1341, 0.4971], ["Al", 0.0673, 0.5034, 0.5644], ["O", 0.8312, 0.2702, 0.6437], ["Al", 0.192, 0.8575, 0.7419], ["O", 0.0943, 0.258, 0.9271], ["O", 0.4843, 0.487, 0.9197], ["Si", 0.5882, 0.3982, 0.9205], ["O", 0.7344, 0.6996, 0.7682], ["Si", 0.4667, 0.4086, 0.6784], ["Al", 0.8272, 0.7855, 0.6324], ["O", 0.9485, 0.4653, 0.6375], ["O", 0.4143, 0.9013, 0.9014], ["Al", 0.4763, 0.7519, 0.5711], ["O", 0.9692, 0.204, 0.6998], ["O", 0.1339, 0.9893, 0.7469], ["O", 0.2707, 0.0715, 0.9489], ["O", 0.559, 0.3049, 0.9549], ["O", 0.7467, 0.8886, 0.5383], ["O", 0.8907, 0.5398, 0.7999], ["O", 0.6429, 0.3329, 0.8841], ["O", 0.9565, 0.8443, 0.974], ["Si", 0.8396, 0.9378, 0.701], ["O", 0.1724, 0.8678, 0.9168], ["Si", 0.4242, 0.8978, 0.7849], ["Al", 0.6798, 0.0098, 0.839], ["Si", 0.0459, 0.8025, 0.8096], ["O", 0.8754, 0.2968, 0.9], ["Al", 0.6789, 0.8403, 0.7682], ["Si", 0.6572, 0.6603, 0.5074], ["O", 0.1332, 0.4387, 0.6852], ["O", 0.146, 0.4883, 0.9328], ["O", 0.1008, 0.1337, 0.5409], ["Si", 0.9359, 0.5931, 0.8424], ["O", 0.3436, 0.393, 0.7819], ["O", 0.5253, 0.8933, 0.5812], ["Al", 0.8633, 0.3879, 0.786], ["O", 0.9026, 0.8246, 0.679], ["O", 0.8777, 0.892, 0.4529], ["Si", 0.7897, 0.5815, 0.9182], ["Al", 0.2538, 0.8986, 0.5751], ["O", 0.752, 0.248, 0.7158], ["O", 0.739, 0.9647, 0.9412], ["O", 0.1057, 0.916, 0.5542], ["Al", 0.3049, 0.9337, 0.9324], ["O", 0.3893, 0.4147, 0.4702], ["O", 0.8941, 0.8985, 0.8975], ["O", 0.7213, 0.183, 0.4795], ["O", 0.4521, 0.8402, 0.8281], ["O", 0.7606, 0.4574, 0.5997], ["O", 0.9461, 0.7251, 0.8294], ["O", 0.376, 0.8532, 0.4573], ["O", 0.9225, 0.9912, 0.5283], ["Si", 0.3576, 0.3733, 0.829], ["Al", 0.5142, 0.3607, 0.5883], ["O", 0.8208, 0.0555, 0.6773], ["Si", 0.4977, 0.8311, 0.8725], ["Si", 0.034, 0.24, 0.7412], ["O", 0.5415, 0.4963, 0.5733], ["O", 0.7799, 0.6581, 0.6126], ["Al", 0.4282, 0.3277, 0.7483], ["O", 0.0843, 0.5346, 0.5121], ["Al", 0.0153, 0.7287, 0.7083], ["Si", 0.6393, 0.1346, 0.5852], ["O", 0.8982, 0.5509, 0.9474], ["O", 0.5722, 0.1007, 0.8299], ["O", 0.7054, 0.8609, 0.6414], ["Al", 0.3137, 0.8381, 0.5054], ["O", 0.9256, 0.4532, 0.5502], ["O", 0.1303, 0.1638, 0.9989], ["Al", 0.7453, 0.8437, 0.9084], ["O", 0.5324, 0.6768, 0.6125], ["O", 0.3122, 0.3117, 0.973], ["Si", 0.0758, 0.5066, 0.6508], ["O", 0.9766, 0.7625, 0.5184], ["O", 0.9285, 0.1128, 0.9402], ["O", 0.5078, 0.9307, 0.6626], ["O", 0.9111, 0.9555, 0.7403], ["O", 0.894, 0.4504, 0.4568], ["Al", 0.7641, 0.2638, 0.866], ["O", 0.7262, 0.6038, 0.5443], ["O", 0.7369, 0.9255, 0.8036], ["O", 0.2034, 0.7486, 0.4887], ["O", 0.0806, 0.0073, 0.476], ["O", 0.5037, 0.7002, 0.8851], ["Al", 0.1778, 0.4906, 0.8801], ["O", 0.9795, 0.3546, 0.7585], ["O", 0.3417, 0.7224, 0.6516], ["O", 0.1374, 0.3496, 0.5573], ["O", 0.5373, 0.0942, 0.6149], ["O", 0.3487, 0.8735, 0.98], ["O", 0.0742, 0.7677, 0.7627], ["O", 0.7407, 0.4571, 0.6744], ["Si", 0.8405, 0.1938, 0.6846], ["Al", 0.2141, 0.3145, 0.6869], ["Si", 0.0609, 0.0121, 0.5233], ["O", 0.479, 0.2193, 0.496], ["O", 0.1593, 0.7937, 0.6047], ["O", 0.4, 0.2397, 0.8342], ["O", 0.746, 0.7085, 0.9267], ["Al", 0.6515, 0.5721, 0.594], ["O", 0.9949, 0.6365, 0.58], ["Al", 0.6987, 0.385, 0.7162], ["O", 0.1557, 0.492, 0.6087], ["Si", 0.1245, 0.2559, 0.5215], ["O", 0.1475, 0.8072, 0.6953], ["O", 0.0965, 0.6415, 0.987], ["Al", 0.8399, 0.0393, 0.9092], ["O", 0.564, 0.9809, 0.483], ["O", 0.3579, 0.3502, 0.7012], ["O", 0.0064, 0.9347, 0.8088], ["O", 0.1563, 0.7861, 0.8367], ["O", 0.588, 0.5781, 0.4776], ["O", 0.7086, 0.8889, 0.7143], ["Al", 0.4284, 0.5731, 0.8813], ["O", 0.6082, 0.0686, 0.5438], ["O", 0.7538, 0.7333, 0.4832], ["O", 0.8294, 0.5723, 0.8727], ["O", 0.0239, 0.2963, 0.4933], ["O", 0.5484, 0.393, 0.7183], ["Si", 0.8216, 0.5998, 0.7591], ["O", 0.341, 0.7662, 0.5531], ["O", 0.0466, 0.7054, 0.909], ["O", 0.6329, 0.8865, 0.8755], ["O", 0.2727, 0.6179, 0.8851], ["Si", 0.9584, 0.2484, 0.9326], ["Al", 0.8549, 0.5671, 0.5762], ["Al", 0.0415, 0.5903, 0.9422], ["O", 0.3701, 0.3428, 0.5651], ["O", 0.4501, 0.5418, 0.6706], ["Al", 0.9675, 0.4299, 0.5013], ["O", 0.4393, 0.4766, 0.8433], ["O", 0.3367, 0.9625, 0.6127], ["O", 0.764, 0.0823, 0.5942], ["O", 0.0757, 0.6423, 0.6629], ["Al", 0.8567, 0.8481, 0.5035], ["O", 0.3909, 0.0301, 0.7943], ["O", 0.2997, 0.964, 0.5297], ["O", 0.4923, 0.2073, 0.7645]]}, "definitions": "The barrier for holes is the channel's valence edge less the insulator's, and that for electrons is the insulator's conduction edge less the channel's. By our own rule, the glass's valence edge passes over one filled level for every 20 anions, which in oxides usually puts it 0.2 to 0.7 eV under the highest, and with nitrogen can put it further. Its conduction edge passes over up to as many empty levels that are spread over fewer than ten atoms.", "run_times": ["r²SCAN and HSE06 on the channel's crystal in our DFT code (8 atoms): 322 s on 16 vCPUs (Intel Xeon).", "melt, quench and vibrations of the glass with PET-MAD, 6 runs (116 atoms): 2,317 to 2,415 s each on 4 vCPUs (AMD EPYC).", "r²SCAN relaxation of the glass in our DFT code, 6 runs (116 atoms): 118 to 211 s each on 16 vCPUs (AMD EPYC, Intel Xeon).", "levels of the glass in our DFT code, once with HSE06 and twice with dielectric-dependent PBE0, 6 runs (116 atoms): 167 to 314 s each on 16 vCPUs (AMD EPYC, Intel Xeon).", "melt and quench of the insulator on the channel with PET-MAD, 10 runs (262 atoms): 750 to 1,568 s each on 16 vCPUs (AMD EPYC, Intel Xeon).", "r²SCAN relaxation of the stack in our DFT code, 10 runs (262 atoms): 195 to 377 s each on 16 vCPUs (AMD EPYC, Intel Xeon)."]}